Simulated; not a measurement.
{"material": "amorphous SiO₂/largely crystalline HfO₂ with an oxide layer of Gd, at 3.6×10¹⁴ cations/cm²", "family": "thinner and thicker dipole layers between amorphous silica and largely crystalline hafnia", "design": {"dopant": "Gd", "codopant": null, "share": 50, "cations": 4}, "added_cations_1e14_per_cm2": {"Gd": 3.63}, "method": "Learned potentials made this structure. NEP89 quenched the two films, and PET-MAD relaxed them, and then, with every mass set to 25 u, melted the middle of the stack at 5000 K, held it at 3200 K for 4.5 ps, cooled it to 1400 K in 9 ps and then to 100 K, and relaxed it. r²SCAN in VASP at 420 eV (PAW, Γ point, dipole correction) then relaxed it for up to 12 steps, towards 0.12 eV/Å. Atoms tagged 0 stayed where the potentials put them, and those tagged 2 moved as one body. A threshold shift is the vacuum step of a blank, which is the same stack with a layer of HfO₂, less this stack's. The learned potential is poor for open 4f shells, so it melted Y in place of Gd, and only the DFT relaxation tells the two apart. There Gd is trivalent, with its 4f electrons held in the core, so their levels are left out of the gap. Our DFT code has no PAW file of Eu, Gd or Yb with 4f in the core, so VASP calculated these cells. The undoped ones are our DFT code's. The blank's layer has as many cations as this one. What HSE06 adds to the blank is taken from a blank with eight. No cell was tested for whether bonds still join the silica to the hafnia.", "check_against_measurements": "At this dose the method failed its check. With La, Al and Y, mean shifts from the blank were 0.165 V off, where predicting no shift gives 0.166, though the three came out in the measured order. From the stack with no layer, which wasn't the check's zero, they were 0.05 V off. The measured values were interpolated or scaled from other doses, and the other elements and quantities are unchecked at this one. Measured with Gd alone, in other stacks: about −0.35 V from a cap of unknown dose, though +0.11 V without the gate's silicon overlayer (Caraveo-Frescas et al., Applied Physics Letters, 2012).", "limits": "There is no silicon channel, gate metal or fixed charge, and the layer was put at the interface by hand. The potentials have no explicit long-range electrostatics. PET-MAD's energies favour large dipoles more than r²SCAN's do, so it probably exaggerates differences between layers. The slab's free faces can set its gap. The melt's height is fixed by an assumed volume for each oxide, which the added thickness mostly repeats.", "note": "This is one small glass. Its step scatters from glass to glass by 0.6 to 1.2 V, depending on the layer, so only the mean of many is a prediction. A state's shares are of its weight inside VASP's PAW spheres, and another division would give other shares.", "zero_of_the_shifts": "The blank only adds HfO₂ to HfO₂, which should shift nothing, yet its vacuum step lies 0.21 ± 0.05 V from that of the stack with no layer, for an unknown cause. So the zero of these shifts is unsure by about that much, and those from the blank were mostly more negative than the measured ones.", "threshold_shift_of_all_cells_V": {"mean": -0.266, "standard_error": 0.08, "cells": 127, "mean_from_the_stack_with_no_layer": -0.051}, "r2SCAN": {"vacuum_step_hafnia_less_silica_eV": -2.233, "slab_gap_eV": 3.912, "highest_filled_state_shares": {"O": 0.98, "Si": 0.01, "Hf": 0.0, "Gd": 0.01}, "lowest_empty_state_shares": {"O": 0.17, "Si": 0.01, "Hf": 0.71, "Gd": 0.11}, "threshold_shift_V": 0.348, "largest_force_left_eV_per_angstrom": 0.077, "dopants": {"Gd": {"effective_coordination_number": 5.39, "oxygen_bond_angstrom": 2.29, "share_of_its_oxygens_on_Si": 0.45, "share_of_its_oxygens_on_Hf": 0.77}}, "Si_O_Si_bridges": 41, "oxygens_on_one_Si": 14, "O_O_bonds": 0}, "structure_from_the_learned_potentials": {"cell_angstrom": [10.5, 10.5, 29.0], "elements": "O O Si O Si Si Si O O O O Si O O O O O O O Si O Si O Si O Si Si O O Si O Si O O O O O Si O O Si O Si Si O O Si O O O O Si Si O O O Si O Si O O O O O O O O Si O Si Si O Hf O O Hf O Hf O O Hf O Hf O O O O O Hf Hf O O Hf O O O O Hf O O Hf O O O O O O O Hf Hf O O O O Hf O Hf O Hf Hf O O Hf Hf Hf O O Hf O O Hf O Hf O O O O Hf O Hf O O O O Gd O O O O Gd O Gd O Gd", "tags": "0111000110110110100101010110110110111100010001011111101100011000100111012211111112222121122112112121121111221221212222211222112122222111221121211111111111", "positions_angstrom": [[1.367, 3.552, 9.514], [2.849, 4.935, 11.238], [6.897, 4.796, 10.072], [5.174, 2.934, 12.454], [2.68, 0.043, 7.719], [1.785, 3.06, 8.018], [7.221, 2.867, 6.403], [5.048, 2.528, 15.604], [8.593, 1.145, 10.875], [1.906, 1.447, 7.951], [3.557, 8.401, 17.192], [0.305, 8.164, 16.194], [5.672, 4.278, 9.106], [9.741, 7.799, 17.363], [2.95, 7.503, 14.495], [3.459, 10.0, 9.065], [5.996, 1.338, 10.535], [0.466, 3.497, 7.093], [2.461, 7.602, 9.045], [3.543, 9.574, 12.332], [6.526, 1.433, 6.002], [8.962, 7.955, 13.575], [8.234, 2.994, 7.755], [7.218, 0.289, 10.714], [9.153, 5.465, 7.025], [5.429, 4.54, 12.716], [0.587, 3.02, 13.056], [6.089, 9.77, 7.236], [6.295, 0.373, 14.621], [3.056, 7.334, 16.052], [8.081, 5.749, 9.344], [0.632, 8.715, 11.464], [1.876, 9.528, 12.32], [5.876, 3.805, 6.616], [3.94, 0.608, 12.027], [1.031, 7.179, 11.544], [6.034, 5.346, 11.421], [2.401, 3.499, 10.781], [10.291, 7.312, 8.338], [7.688, 7.738, 7.813], [4.943, 3.433, 7.926], [7.504, 8.598, 13.977], [8.811, 6.591, 8.146], [9.366, 3.856, 6.873], [3.839, 0.305, 6.571], [3.882, 8.438, 11.201], [5.399, 0.698, 6.968], [3.668, 2.57, 10.326], [9.883, 3.36, 12.03], [7.78, 2.179, 13.069], [8.649, 3.97, 15.147], [7.906, 5.376, 14.579], [8.502, 2.569, 11.683], [5.242, 8.067, 9.026], [7.713, 3.584, 10.726], [8.495, 7.281, 19.521], [3.756, 8.474, 9.597], [8.5, 3.417, 5.483], [6.584, 8.789, 8.403], [9.666, 8.745, 12.304], [8.665, 6.315, 13.459], [1.533, 9.385, 7.423], [3.312, 3.668, 7.716], [7.314, 9.8, 9.452], [6.797, 9.97, 12.031], [0.505, 9.265, 9.815], [5.182, 1.82, 8.158], [6.316, 9.656, 13.533], [0.002, 2.009, 14.171], [4.699, 1.838, 11.321], [1.046, 8.33, 8.601], [4.717, 9.199, 13.471], [8.45, 9.781, 21.982], [4.952, 0.717, 23.509], [4.154, 4.992, 13.605], [1.342, 0.739, 17.427], [6.197, 6.875, 18.355], [4.95, 5.383, 18.119], [1.564, 9.563, 19.841], [6.839, 9.764, 17.798], [10.218, 3.145, 19.294], [10.197, 5.649, 21.701], [1.445, 4.53, 21.986], [3.2, 0.393, 21.698], [3.198, 5.64, 21.691], [7.418, 1.608, 16.638], [10.2, 0.398, 21.69], [1.148, 9.546, 16.286], [1.757, 5.552, 18.303], [6.7, 7.116, 23.083], [1.448, 0.715, 23.511], [10.077, 8.037, 14.767], [3.424, 2.468, 19.308], [1.445, 3.157, 23.46], [4.978, 4.194, 19.862], [1.173, 7.17, 19.216], [4.945, 3.159, 23.464], [6.92, 2.362, 14.821], [3.197, 3.115, 21.504], [1.791, 2.348, 16.166], [6.785, 3.119, 19.416], [8.447, 5.969, 23.517], [10.209, 10.204, 18.226], [1.296, 4.43, 19.87], [4.888, 9.258, 19.815], [1.447, 6.926, 16.488], [10.198, 8.372, 21.504], [6.699, 8.37, 21.5], [6.786, 8.477, 19.385], [10.199, 7.119, 23.088], [4.949, 5.967, 23.506], [6.633, 4.524, 13.898], [10.2, 3.122, 21.503], [3.51, 6.407, 19.111], [3.2, 7.114, 23.079], [3.199, 8.366, 21.495], [10.2, 1.865, 23.084], [6.701, 0.398, 21.692], [6.7, 1.863, 23.088], [10.458, 3.184, 15.783], [8.546, 4.391, 19.771], [8.45, 0.715, 23.51], [1.449, 9.78, 21.982], [3.199, 1.864, 23.088], [10.141, 8.497, 19.357], [5.373, 1.768, 18.915], [8.448, 8.411, 23.456], [3.118, 8.404, 19.297], [4.948, 8.408, 23.453], [8.451, 3.157, 23.458], [4.948, 4.526, 21.985], [6.7, 5.645, 21.694], [8.449, 4.532, 21.988], [1.402, 1.93, 19.214], [8.386, 9.755, 19.869], [0.003, 4.55, 17.586], [1.451, 8.409, 23.454], [4.95, 9.78, 21.982], [8.453, 1.91, 19.461], [8.437, 0.532, 18.061], [1.451, 5.968, 23.512], [3.25, 3.896, 17.916], [6.694, 3.118, 21.507], [3.285, 0.812, 17.951], [2.266, 6.141, 12.872], [1.153, 4.257, 14.102], [7.574, 6.218, 15.868], [9.99, 1.991, 17.343], [3.728, 5.835, 16.443], [5.275, 0.567, 16.926], [1.824, 2.656, 12.095], [8.328, 5.899, 17.862], [6.637, 4.276, 17.808], [3.371, 3.767, 15.378]]}, "structure_after_r2SCAN": {"cell_angstrom": [10.5, 10.5, 29.0], "elements": "O O Si O Si Si Si O O O O Si O O O O O O O Si O Si O Si O Si Si O O Si O Si O O O O O Si O O Si O Si Si O O Si O O O O Si Si O O O Si O Si O O O O O O O O Si O Si Si O Hf O O Hf O Hf O O Hf O Hf O O O O O Hf Hf O O Hf O O O O Hf O O Hf O O O O O O O Hf Hf O O O O Hf O Hf O Hf Hf O O Hf Hf Hf O O Hf O O Hf O Hf O O O O Hf O Hf O O O O Gd O O O O Gd O Gd O Gd", "tags": "0111000110110110100101010110110110111100010001011111101100011000100111012211111112222121122112112121121111221221212222211222112122222111221121211111111111", "positions_angstrom": [[1.367, 3.552, 9.514], [2.914, 5.045, 11.068], [6.892, 4.835, 10.028], [5.196, 3.022, 12.404], [2.68, 0.043, 7.719], [1.785, 3.06, 8.018], [7.221, 2.867, 6.403], [4.992, 2.693, 15.409], [8.629, 1.213, 10.78], [1.906, 1.447, 7.951], [3.745, 8.82, 16.812], [0.476, 8.409, 15.915], [5.672, 4.278, 9.106], [9.919, 7.997, 17.077], [2.967, 7.87, 14.178], [3.459, 10.0, 9.065], [6.016, 1.376, 10.522], [0.466, 3.497, 7.093], [2.461, 7.602, 9.045], [3.562, 9.59, 12.358], [6.526, 1.433, 6.002], [8.996, 8.165, 13.446], [8.234, 2.994, 7.755], [7.258, 0.346, 10.66], [9.153, 5.465, 7.025], [5.419, 4.657, 12.575], [0.608, 3.174, 12.929], [6.089, 9.77, 7.236], [6.304, 0.597, 14.503], [3.255, 7.68, 15.723], [8.081, 5.749, 9.344], [0.602, 8.825, 11.427], [1.883, 9.58, 12.258], [5.876, 3.805, 6.616], [3.951, 0.64, 12.013], [0.836, 7.253, 11.486], [6.028, 5.471, 11.309], [2.463, 3.58, 10.718], [10.291, 7.312, 8.338], [7.688, 7.738, 7.813], [4.943, 3.433, 7.926], [7.633, 8.869, 14.024], [8.811, 6.591, 8.146], [9.366, 3.856, 6.873], [3.839, 0.305, 6.571], [3.862, 8.432, 11.216], [5.399, 0.698, 6.968], [3.705, 2.611, 10.29], [9.954, 3.434, 11.833], [7.894, 2.289, 13.012], [8.695, 4.329, 14.994], [7.854, 5.628, 14.366], [8.557, 2.633, 11.588], [5.242, 8.067, 9.026], [7.671, 3.629, 10.716], [8.534, 7.655, 19.181], [3.756, 8.474, 9.597], [8.5, 3.417, 5.483], [6.584, 8.789, 8.403], [9.636, 9.011, 12.199], [8.601, 6.558, 13.238], [1.533, 9.385, 7.423], [3.312, 3.668, 7.716], [7.314, 9.8, 9.452], [6.88, 10.042, 11.99], [0.505, 9.265, 9.815], [5.182, 1.82, 8.158], [6.398, 9.819, 13.496], [-0.0, 2.213, 14.07], [4.714, 1.871, 11.302], [1.046, 8.33, 8.601], [4.834, 9.3, 13.433], [8.475, 10.174, 21.613], [4.977, 1.109, 23.14], [4.173, 5.18, 13.431], [1.333, 1.032, 17.213], [6.259, 7.203, 18.084], [5.017, 5.756, 17.767], [1.58, 9.979, 19.444], [6.92, 10.056, 17.479], [10.221, 3.497, 18.982], [10.222, 6.042, 21.331], [1.47, 4.923, 21.617], [3.225, 0.786, 21.328], [3.223, 6.033, 21.322], [7.385, 1.985, 16.471], [10.225, 0.791, 21.32], [1.25, 9.822, 16.035], [1.785, 5.936, 18.047], [6.725, 7.509, 22.713], [1.473, 1.108, 23.141], [10.233, 8.124, 14.522], [3.409, 2.846, 18.994], [1.47, 3.55, 23.091], [5.012, 4.591, 19.516], [1.251, 7.558, 18.986], [4.97, 3.551, 23.095], [6.873, 2.58, 14.642], [3.222, 3.507, 21.135], [1.778, 2.611, 15.988], [6.778, 3.453, 19.057], [8.472, 6.362, 23.147], [10.164, 10.47, 17.819], [1.318, 4.786, 19.559], [4.925, 9.638, 19.451], [1.669, 7.227, 16.243], [10.223, 8.764, 21.134], [6.724, 8.763, 21.13], [6.826, 8.815, 19.053], [10.224, 7.512, 22.719], [4.974, 6.36, 23.136], [6.646, 4.658, 13.729], [10.225, 3.515, 21.133], [3.551, 6.828, 18.691], [3.225, 7.506, 22.71], [3.224, 8.759, 21.126], [10.225, 2.258, 22.715], [6.726, 0.79, 21.323], [6.725, 2.256, 22.718], [10.462, 3.5, 15.585], [8.554, 4.751, 19.419], [8.475, 1.108, 23.141], [1.474, 10.173, 21.612], [3.224, 2.256, 22.719], [10.171, 8.826, 19.009], [5.333, 2.126, 18.655], [8.473, 8.803, 23.086], [3.151, 8.805, 18.942], [4.973, 8.801, 23.084], [8.476, 3.55, 23.088], [4.973, 4.918, 21.616], [6.725, 6.038, 21.325], [8.474, 4.925, 21.618], [1.403, 2.305, 18.936], [8.419, 10.115, 19.547], [0.08, 4.882, 17.291], [1.476, 8.802, 23.085], [4.975, 10.172, 21.612], [8.448, 2.271, 19.191], [8.442, 0.882, 17.796], [1.476, 6.361, 23.142], [3.249, 4.31, 17.601], [6.719, 3.511, 21.138], [3.252, 1.101, 17.767], [2.274, 6.319, 12.674], [1.115, 4.481, 13.922], [7.408, 6.526, 15.584], [9.981, 2.32, 17.136], [3.994, 6.22, 16.04], [5.199, 0.733, 16.7], [1.92, 2.8, 12.083], [8.38, 6.218, 17.513], [6.639, 4.594, 17.454], [3.374, 4.007, 15.197]]}, "run_times": ["melt and quench of 2 cells with the learned potential PET-MAD, 64 runs (154 atoms): 1,945 to 4,539 s each on 4 vCPUs (AMD EPYC, Intel Xeon).", "r²SCAN relaxation in VASP, 128 runs (154 atoms): 628 to 22,147 s each on 16 vCPUs (AMD EPYC, Intel Xeon).", "HSE06 single point in VASP, 4 runs (154 atoms): 990 to 1,889 s each on 16 vCPUs (AMD EPYC)."]}